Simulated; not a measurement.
{"formula": "Ca3Cu3Si", "space_group": "C2/m", "property": "plasma frequency and Fermi velocity", "method": {"name": "r²SCAN", "program": "The DFT code and BoltzTraP2 26.3.1", "known_error": "In our tests on 28 metals, its plasma frequencies missed the measured ones by 13% in the median and were mostly too high, most of all in the magnets Fe and FeSn, at 1.7 and 2.6 times the measured."}, "notes": ["BoltzTraP2 interpolated the bands from 4591 irreducible k-points. The sums over the Fermi surface are at 300 K, without spin–orbit coupling. The plasma frequency is Drude's, unscreened. All electrons are taken to have one mean free path λ, which isn't calculated. Correlations that make electrons heavier are left out."], "structure": {"cell": {"a": 10.806, "b": 4.128, "c": 14.471, "beta": 109.1}, "sites": [["Ca", "4i", 0.022, 0, 0.3861], ["Ca", "4i", 0.1071, 0, 0.9217], ["Ca", "4i", 0.2468, 0, 0.2311], ["Cu", "4i", 0.3079, 0, 0.4639], ["Cu", "4i", 0.4096, 0, 0.9227], ["Cu", "4i", 0.4486, 0, 0.765], ["Si", "4i", 0.2618, 0, 0.6158]], "relaxed_in": "r²SCAN", "starting_structure": "a calculated one from the Alexandria database"}, "values": {"plasma_frequency_eV": 3.25, "rms_fermi_velocity_1e5_m_per_s": 4.37, "resistivity_times_mean_free_path_1e-16_ohm_m2": 22.0, "lowest_plasma_frequency_eV": 2.11, "highest_plasma_frequency_eV": 3.86, "resistivity_times_mean_free_path_along_best_axis_1e-16_ohm_m2": 16.7, "resistivity_times_mean_free_path_along_worst_axis_1e-16_ohm_m2": 40.9}, "ground_state": {"method": "r²SCAN", "program": "dft", "energy_above_hull_meV_per_atom": 62, "magnetic_order": "none"}, "notes_on_the_results": {"notes": ["The plasma frequency is 3.86 eV along b, 3.50 at 9° from the normal to the ab plane and 2.11 at 9° from a, with a root mean square of 3.25. On their own k-mesh, these sums have 0.46 states per eV and atom at the Fermi level.", "The resistivity times λ is 16.7 × 10⁻¹⁶ Ω m² along b, 19.3 at 11° from the normal to the ab plane and 40.9 at 11° from a, with a harmonic mean of 22.0."]}, "run_times": {"this_property": ["r²SCAN single point with band energies, 14 runs (14 atoms, 144 k-points): from 15 s (bands at 82 k-points) to 61 s (bands at 918 k-points) on 16 vCPUs (AMD EPYC), summing to 10 min.", "BoltzTraP2, band interpolation and Boltzmann transport, 4 runs (14 atoms, 7 bands): from 2 s (82 irreducible k-points) to 11 s (1,573 irreducible k-points) on 4 vCPUs (AMD EPYC), summing to 22 s.", "BoltzTraP2, band interpolation and Boltzmann transport (14 atoms, 7 bands, 4,591 irreducible k-points): 53 s on 32 vCPUs (AMD EPYC).", "Together these used 3.3 vCPU-hours."]}}